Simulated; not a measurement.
{"material": "amorphous AlN", "defect": "V in place of Al", "method": "These results are calculated by density functional theory, in the hybrid HSE06 unless a key names another functional. The film is modelled by 6 periodic cells, with no surface, which were chosen from 12 for a low energy and a wide gap. First the learned potential PET-MAD-S 1.6 quenched them from the melt at about 100 K/ps, with springs to keep hot anions from pairing. r²SCAN then aged each by keeping whichever of over 100 local disturbances lowered it, and r²SCAN+rVV10 relaxed it to zero stress. Plain r²SCAN then relaxed its atoms once more. Each site is a random Al atom of a cell. The film only relaxes about the defect, and isn't melted or annealed with it, so an impurity that was there during growth may be bonded otherwise. Our plane-wave PAW DFT code relaxed each charge at fixed volume and spin, first in r²SCAN (500 eV) from distorted starts and from the neighbouring charges' structures, and then in HSE06 (450 eV) from the best of those, at the k-point (¼, ¼, ¼), with Γ too for the band edges. Spin–orbit coupling and zero-point motion are left out. Charged cells have Kumagai and Oba's correction, and vertical levels that of Gake et al., both in our own code, with the film's dielectric constants from perturbation theory in r²SCAN, at Γ in one to three of its cells.", "known_error": "In our tests, mostly on vacancies, H and main-group guests in oxides and nitrides, a site's thermodynamic level in HSE06 moved by 0.05 eV in VASP at the same structures (root mean square), by 0.2 in a cell four times as large, and by 0.2 with 60% more starts, which moved a mean of six sites by 0.1. Most hardly moved, and a few by 1 eV or more. Those starts moved HSE06's vertical levels by 0.4 eV, and formation energies in both HSE06 and r²SCAN by 0.2, apart from two sites in Si₃N₄. Where we compared them, HSE06's gaps of such cells lay from about 1.5 eV under measured ones (SiO₂ and AlN) to about 1 over (Nb₂O₅), so whether a level near an edge is in a real film's gap isn't settled.", "check_against_measurements": "We found no measured level of an identified defect in an amorphous nitride. In HSE06, eleven vertical levels in amorphous oxides were 0.9 eV from measured absorption, photoemission and detrapping energies (root mean square), which misses our bar of 0.6, though an absorption also has the attraction that these leave out. The error in a change was 1.2 eV, against 2.1 for predicting none. HSE06's thermodynamic levels in two silicate glasses failed against redox potentials in melts: under 80% of pairs were in order, and changes were worse than predicting none. A melt compensates each charge and these cells don't, and the errors follow the defect's charge, by about 1 eV for each unit.", "definitions": "A level is the Fermi level at which two relaxed charges are equal in energy, whatever barrier lies between them. A vertical level keeps the atoms of its first charge, and has no attraction between electron and hole. Each method's edges are its own highest filled and lowest empty levels of the same cell with nothing added. They can be tail states, and they and the film's own traps can lie on the miscoordinated atoms that a fast quench leaves. U is the level at which a charge gains an electron less that at which it loses one. It is given only at sites where every carrier is on or beside the defect, and the spin on the V changes in both steps with no bond between anions made or broken, so its mean needn't be the difference of the mean levels. A carrier counts as spread if under about half of it lies in a sphere of 15 atoms' volume. So small a cell can't hold a shallow, hydrogen-like state. A state with no unpaired electron is spin-restricted. Each method has its own state of each charge, which is the lowest that it found, except that one with a spread carrier has to be 0.7 eV lower to count, and one with a carrier trapped elsewhere 0.5 eV. Charges that weren't tried can be lower, as the film itself can trap further carriers. A bond is any contact within 0.45 Å of the covalent radii's sum that no third atom bridges at over 80°. Formation energies have the Fermi level at the method's own valence edge, and exchange atoms with bcc V and fcc Al. They leave out what the glass itself gained, where undoing the defect shows a gain. If the V held all the change, its formal valence would be the charge plus 3. An atom's spin or share is that in its Voronoi cell.", "charges_tried": ["+2", "+1", "0", "−1"], "site": "1 of 6", "place_angstrom": [6.74, 2.03, 1.72], "bonds_of_the_Al_that_was_there_in_r2scan": "N at 1.84, N at 1.91, N at 1.92, N at 1.97 Å", "the_host_cells_atoms_by_number_of_bonds_in_r2scan": {"Al": {"3": 3, "4": 49, "5": 2}, "N": {"3": 2, "4": 51, "5": 1}}, "structure_before_relaxing_made_from_the_r2scan_host": {"lattice_angstrom": [[10.972, -0.127, -0.09], [-0.129, 10.337, -0.141], [-0.092, -0.14, 10.443]], "positions_angstrom": {"Al1": [5.47, 5.63, 4.34], "Al2": [7.01, 1.34, 4.86], "Al3": [10.19, 6.32, 4.29], "Al4": [3.84, 8.6, 9.27], "Al5": [10.75, 4.83, 9.37], "Al6": [0.8, 8.57, 9.4], "Al7": [9.38, 4.44, 1.67], "Al8": [1.65, 6.93, 5.14], "Al9": [2.84, 5.23, 2.66], "Al10": [7.05, 6.81, 0.55], "Al11": [7.99, 4.62, 7.83], "Al12": [0.64, 9.15, 3.95], "Al13": [5.4, 4.92, 1.94], "Al14": [9.89, 7.21, 7.39], "Al15": [7.62, 1.52, 7.86], "Al16": [5.3, 0.27, 7.46], "Al17": [8.82, 9.22, 3.79], "Al18": [3.38, 9.88, 4.87], "Al19": [5.1, 5.78, 8.97], "Al20": [0.51, 3.76, 3.93], "Al21": [2.85, 6.71, 0.05], "Al22": [0.71, 2.56, 0.64], "Al23": [5.67, 0.58, 10.02], "Al24": [2.01, 1.23, 3.03], "Al25": [10.78, 9.93, 0.9], "Al26": [3.81, 2.55, 0.87], "Al27": [4.61, 7.52, 6.63], "Al28": [10.83, 4.55, 6.49], "Al29": [7.0, 8.49, 8.48], "Al30": [8.34, 4.03, 4.35], "Al31": [1.98, 2.13, 6.27], "Al32": [9.34, 7.15, -0.18], "Al33": [4.79, 7.89, 2.25], "Al34": [5.08, 0.34, 2.57], "Al35": [6.36, 3.67, 9.68], "Al36": [7.57, 9.3, 1.2], "Al37": [2.52, 3.76, 8.76], "Al38": [2.58, 9.75, 1.14], "Al39": [0.64, 7.19, 1.79], "Al40": [4.37, 2.76, 3.86], "Al41": [7.81, 6.54, 2.83], "Al42": [3.14, 4.66, 5.68], "Al43": [10.6, 0.41, 8.47], "Al44": [9.1, 2.41, 10.29], "Al45": [0.74, 9.64, 6.51], "Al46": [8.67, 9.6, 6.28], "Al47": [2.26, 6.15, 7.94], "Al48": [7.73, 6.75, 5.73], "Al49": [2.4, 0.83, 9.16], "Al50": [5.85, 8.85, 4.79], "Al51": [9.99, 1.54, 5.62], "Al52": [9.47, 1.6, 2.7], "Al53": [5.18, 3.38, 6.76], "N54": [8.71, 6.1, 1.23], "N55": [3.77, 8.3, 0.71], "N56": [3.51, 0.99, 1.84], "N57": [4.13, 0.13, 9.01], "N58": [1.88, 8.89, 5.3], "N59": [8.19, 7.98, 7.05], "N60": [5.94, 7.04, 5.39], "N61": [6.19, 1.79, 6.59], "N62": [10.28, 0.98, 10.23], "N63": [6.8, 0.02, 8.61], "N64": [6.06, 4.54, 7.99], "N65": [1.33, 0.89, 7.56], "N66": [0.32, 3.02, 5.7], "N67": [9.24, 0.91, 7.22], "N68": [8.5, 4.9, 6.07], "N69": [7.76, 8.08, 10.09], "N70": [6.0, 5.39, 0.2], "N71": [1.4, 10.07, 10.19], "N72": [8.68, 7.36, 4.2], "N73": [1.93, 4.93, 4.28], "N74": [0.96, 4.72, 8.14], "N75": [0.52, 7.38, 3.55], "N76": [1.17, 9.91, 2.4], "N77": [2.24, 7.64, 8.94], "N78": [10.5, 3.85, 0.26], "N79": [7.4, 9.87, 4.85], "N80": [2.93, 1.44, 4.68], "N81": [0.0, 6.48, 6.11], "N82": [4.41, 6.22, 2.89], "N83": [2.27, 2.5, 10.09], "N84": [6.92, 4.95, 3.31], "N85": [10.84, 8.04, 0.34], "N86": [8.68, 2.14, 4.41], "N87": [3.38, 5.31, 9.24], "N88": [8.44, 2.71, 1.56], "N89": [4.63, 9.35, 6.15], "N90": [3.94, 3.73, 2.26], "N91": [9.92, 4.64, 3.47], "N92": [5.26, 7.59, 8.43], "N93": [9.4, 5.9, 8.72], "N94": [4.79, 4.11, 5.09], "N95": [5.9, 1.79, 3.42], "N96": [3.23, 3.27, 7.09], "N97": [8.01, 3.02, 8.94], "N98": [3.1, 6.41, 6.32], "N99": [10.26, 9.9, 5.0], "N100": [9.12, 10.03, 2.12], "N101": [0.51, 2.34, 2.6], "N102": [4.54, 9.26, 3.49], "N103": [6.39, 0.22, 1.23], "N104": [1.79, 5.93, 1.28], "N105": [6.67, 7.82, 2.07], "N106": [5.6, 2.51, 0.18], "N107": [10.71, 8.84, 7.85], "V108": [6.74, 2.03, 1.72]}}, "gap_in_hse06_ev": 3.72, "gap_in_r2scan_ev": 2.96, "levels": [{"charges": "+2/+1", "above_valence_edge_in_hse06_ev": 0.28, "below_conduction_edge_in_hse06_ev": 3.44, "above_valence_edge_in_r2scan_ev": 0.04}, {"charges": "+1/0", "above_valence_edge_in_hse06_ev": 1.54, "below_conduction_edge_in_hse06_ev": 2.18, "above_valence_edge_in_r2scan_ev": 1.21}, {"charges": "0/−1", "above_valence_edge_in_hse06_ev": 3.35, "below_conduction_edge_in_hse06_ev": 0.38, "above_valence_edge_in_r2scan_ev": 2.8}], "vertical_levels": [{"from_charge": "+2", "to_charge": "+1", "above_valence_edge_in_hse06_ev": 1.22, "below_conduction_edge_in_hse06_ev": 2.51}, {"from_charge": "+1", "to_charge": "0", "above_valence_edge_in_hse06_ev": 2.36, "below_conduction_edge_in_hse06_ev": 1.37}, {"from_charge": "0", "to_charge": "+1", "above_valence_edge_in_hse06_ev": 0.77, "below_conduction_edge_in_hse06_ev": 2.96}, {"from_charge": "0", "to_charge": "−1", "above_valence_edge_in_hse06_ev": 4.14, "below_conduction_edge_in_hse06_ev": -0.41, "notes_on_hse06": ["Here it lies within the conduction band."]}, {"from_charge": "−1", "to_charge": "0", "above_valence_edge_in_hse06_ev": 2.53, "below_conduction_edge_in_hse06_ev": 1.19}], "u_by_charge_in_hse06_ev": {"+1": 1.26, "0": 1.81}, "states_in_hse06": [{"charge": "+2", "unpaired_electrons": 0, "lowest_of_the_charges_tried_at_fermi_levels": "below 0.28 eV", "formation_energy_in_r2scan_ev": 0.31, "correction_included_in_hse06_ev": 0.97, "bonds_of_the_added_V": "N at 1.76, N at 1.82, N at 1.84, N at 1.86 Å", "other_minima": [{"uncorrected_energy_over_this_in_hse06_ev": 0.01, "unpaired_electrons": 2, "carriers": "some trapped elsewhere in the film"}], "unpaired_electrons_tried_in_either_method": [0, 2], "starts": {"HSE06": 2, "r²SCAN": 14}, "largest_force_ev_per_angstrom": 0.006, "relaxed_positions_of_atoms_that_moved_over_0.15_angstrom": {"N88": [8.35, 2.59, 1.56]}}, {"charge": "+1", "unpaired_electrons": 1, "carriers": "on or beside the defect", "lowest_of_the_charges_tried_at_fermi_levels": "above 0.28 eV and below 1.54 eV", "formation_energy_in_r2scan_ev": 0.36, "correction_included_in_hse06_ev": 0.29, "bonds_of_the_added_V": "N at 1.82, N at 1.87, N at 1.95, N at 2.01, Al at 3.10 Å", "atoms_with_most_spin": [{"atom": "V108", "spin": 0.99}], "unpaired_electrons_tried_in_either_method": [1], "starts": {"HSE06": 1, "r²SCAN": 6}, "largest_force_ev_per_angstrom": 0.028}, {"charge": "0", "unpaired_electrons": 2, "carriers": "on or beside the defect", "lowest_of_the_charges_tried_at_fermi_levels": "above 1.54 eV and below 3.35 eV", "formation_energy_in_r2scan_ev": 1.57, "bonds_of_the_added_V": "N at 1.90, N at 1.99, N at 2.04, N at 2.07, Al at 3.03 Å", "atoms_with_most_spin": [{"atom": "V108", "spin": 1.86}], "unpaired_electrons_tried_in_either_method": [0, 2], "starts": {"HSE06": 1, "r²SCAN": 10}, "largest_force_ev_per_angstrom": 0.026, "relaxed_positions_of_atoms_that_moved_over_0.15_angstrom": {"V108": [6.72, 2.18, 1.79]}}, {"charge": "−1", "unpaired_electrons": 3, "carriers": "on or beside the defect", "lowest_of_the_charges_tried_at_fermi_levels": "above 3.35 eV", "formation_energy_in_r2scan_ev": 4.37, "correction_included_in_hse06_ev": 0.11, "bonds_of_the_added_V": "N at 1.99, N at 2.09, N at 2.15, N at 2.21, Al at 2.92 Å", "atoms_with_most_spin": [{"atom": "V108", "spin": 2.54}], "other_minima": [{"uncorrected_energy_over_this_in_hse06_ev": -0.01, "unpaired_electrons": 1, "carriers": "some trapped elsewhere in the film"}, {"uncorrected_energy_over_this_in_hse06_ev": 0.44, "unpaired_electrons": 1}], "unpaired_electrons_tried_in_either_method": [1, 3], "starts": {"HSE06": 3, "r²SCAN": 14}, "largest_force_ev_per_angstrom": 0.031, "relaxed_positions_of_atoms_that_moved_over_0.15_angstrom": {"N88": [8.6, 2.81, 1.57], "N95": [5.78, 1.68, 3.6], "N106": [5.48, 2.51, -0.01], "V108": [6.71, 2.23, 1.81]}}]}